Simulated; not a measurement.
{"formula": "Ti2VO4", "space_group": "Fdd2", "property": "lattice thermal conductivity", "of": {"temperature_K": 600}, "method": {"name": "the phonons' Boltzmann equation with three-phonon, four-phonon and isotope scattering but none by spins, and wave-like tunnelling between branches, on forces from r²SCAN+U", "program": "The DFT code, phono3py 4.13 and FourPhonon 1.3, with our own scripts for the force constants", "known_error": "In our test of r²SCAN near 300 K on 44 crystals that are bonded in three dimensions, it lay typically 13% above single crystals' measured values and 50% above polycrystals', and one in ten was off by a factor of 2. None of those was a metal or a magnet, or held hydrogen."}, "notes": ["The crystal is taken as perfectly ordered, and any mixing of its elements on one kind of site, as in a solid solution, would usually lower the conductivity, and greatly if their masses differ widely.", "The conductivity is a mean over directions, for the perfect lattice as it is at 0 K, whether or not that survives to this temperature.", "The force constants were fitted to the forces in 100 randomly displaced supercells, with Born charges found by perturbation theory with PBEsol+U, on the crystal as relaxed in that, with a U of 4 eV on Ti and 2.4 eV on V.", "The forces are those of the ferrimagnetic state that was calculated, at 0 K. Heat that the spins carry is left out, and so is their scattering of phonons. That scattering would lower the lattice's part, above all where the spins are disordered. In our test at 300 K, MnF₂, MnO and MnTe, and NiO and Fe₂O₃ with a U, came out at 0.7 to 1.4 times their measured conductivities, but Cr₂O₃ at 3.4 times.", "The strongest bonds set the cubic forces' share, which says little of a loosely held atom.", "The carriers' medians are weighted by the heat that each mode carries, and that of the free path needn't be the product of the other two. These medians follow whichever modes still carry the heat, so more scattering can raise them.", "Branches are counted from the lowest at each wavevector.", "The phonons' mesh has 700 wavevectors, and a listed mode's share of the heat is that of all its equivalent wavevectors together. The modes nearest Γ also stand for the longer waves that the mesh misses, so their shares, and those of the lowest frequencies, depend on the mesh.", "Tunnelling between branches is in the conductivity, and is left out of the shares of the heat and of the medians.", "The grains' walls are taken to scatter every phonon. The values by axis within one grain have the bulk crystal's tunnelling.", "An element's sites are numbered in the order in which the structure lists them.", "The heat capacity and the diffusivity too are the vibrations' alone.", "Wavevectors q are in the reciprocal axes of the conventional cell.", "The remaining notes are on the crystal's structure and ground state.", "In our tests on oxides, the gap in r²SCAN with a U missed measured ones by 0.5 eV on average, and was about as often too wide as too narrow.", "r²SCAN+U can choose the wrong magnetic order, or give one to a crystal that really has none."], "caution": "The crystal's structure or ground state is in some doubt; see the notes after the results.", "structure": {"cell": {"a": 9.823, "b": 9.999, "c": 6.056}, "sites": [["Ti", "16b", 0.027, 0.2547, 0], ["V", "8a", 0, 0, 0.2346], ["O", "16b", 0.1025, 0.3315, 0.2665], ["O", "16b", 0.1226, 0.3312, 0.7272]], "relaxed_in": "r²SCAN+U (U = 1.4 eV on Ti and 1 eV on V)", "starting_structure": "a calculated one from the Alexandria database"}, "values": {"conductivity_W_per_m_K": 5.0, "conductivity_by_axis_W_per_m_K": {"a": 4.8, "b": 4.1, "c": 6.2}, "isotopically_pure_conductivity_W_per_m_K": 5.0, "conductivity_in_100_nm_grains_W_per_m_K": 4.0, "conductivity_by_axis_within_one_100_nm_grain_W_per_m_K": {"a": 3.9, "b": 3.2, "c": 4.9}, "frequency_below_which_heat_is_carried_in_100_nm_grains_cm-1": {"50%": 106, "90%": 274}, "percent_of_heat_by_the_lowest_three_branches_in_100_nm_grains": 74, "lattice_thermal_diffusivity_mm2_per_s": 1.4, "isochoric_heat_capacity_MJ_per_m3_K": 3.63, "heat_carriers": {"median_free_path_nm": 16, "median_speed_km_per_s": 4.0, "median_lifetime_ps": 3.7, "percent_of_heat_capacity_that_carries_half_the_heat": 0.79}, "frequency_below_which_heat_is_carried_cm-1": {"50%": 91, "90%": 252}, "percent_of_heat_by_frequency_cm-1": {"0 to 50": 20, "50 to 100": 37, "100 to 150": 22, "150 to 200": 6, "200 to 250": 6, "250 to 300": 4, "300 to 350": 2, "over 350": 4}, "percent_of_heat_by_branch": {"1": 32, "2": 22, "3": 26, "4": 1, "5": 1, "6": 1, "7 to 42": 17}, "modes_that_carry_the_most_heat": [{"branch": 3, "at": "q = (0, 0, 1/7)", "equivalent_wavevectors": 2, "frequency_cm-1": 70, "speed_km_per_s": 8.7, "lifetime_ps": 12, "percent_of_heat": 3.4}, {"branch": 3, "at": "q = (0, 1/5, 1/7)", "equivalent_wavevectors": 4, "frequency_cm-1": 82, "speed_km_per_s": 8.1, "lifetime_ps": 8.0, "percent_of_heat": 3.1}, {"branch": 3, "at": "q = (1/5, 0, 0)", "equivalent_wavevectors": 2, "frequency_cm-1": 52, "speed_km_per_s": 7.6, "lifetime_ps": 15, "percent_of_heat": 2.6}, {"branch": 3, "at": "q = (1/5, 1/5, 1/7)", "equivalent_wavevectors": 8, "frequency_cm-1": 98, "speed_km_per_s": 7.7, "lifetime_ps": 3.7, "percent_of_heat": 2.3}, {"branch": 3, "at": "q = (1/5, 0, 1/7)", "equivalent_wavevectors": 4, "frequency_cm-1": 87, "speed_km_per_s": 8.2, "lifetime_ps": 5.5, "percent_of_heat": 2.2}, {"branch": 1, "at": "q = (0, 1/5, 0)", "equivalent_wavevectors": 2, "frequency_cm-1": 29, "speed_km_per_s": 4.4, "lifetime_ps": 38, "percent_of_heat": 2.2}, {"branch": 1, "at": "q = (1/5, 1/5, 1/7)", "equivalent_wavevectors": 8, "frequency_cm-1": 46, "speed_km_per_s": 3.7, "lifetime_ps": 15, "percent_of_heat": 2.1}, {"branch": 1, "at": "q = (1/5, 1/5, 0)", "equivalent_wavevectors": 4, "frequency_cm-1": 32, "speed_km_per_s": 3.4, "lifetime_ps": 33, "percent_of_heat": 2.1}], "heat_capacity_weighted_anharmonic_linewidth_percent_of_frequency": 3.0, "cubic_forces_at_classical_thermal_displacements_percent_of_harmonic": 24, "four_phonon_percent_of_heat_carrying_phonons_scattering": 6, "tunnelling_percent_of_conductivity": 14}, "ground_state": {"method": "r²SCAN+U", "program": "dft", "energy_above_hull_meV_per_atom": 49, "magnetic_order": "ferrimagnetic"}, "notes_on_the_results": {"notes": ["The conductivity would be 6% higher without four-phonon scattering, and 1% higher in the relaxation-time approximation.", "Our own correction for the longest sound waves, which phono3py's mesh samples poorly, gives 12% of the conductivity.", "Tunnelling isn't calculated again for the mean values without four-phonon scattering, with one isotope of each element and in grains, but is held at 0.69 W/(m K).", "By the fitted force constants, the lowest optical mode at Γ is 154 cm⁻¹, with 65% of its kinetic energy on Ti, 21% on O (18% on O1) and 13% on V; and the lowest mode of the waves that double the cell, at q = (1/2, 1/2, 1/2), is 114 cm⁻¹, with 44% of its kinetic energy on Ti, 32% on V and 24% on O (14% on O2).", "A separate calculation of its harmonic spectrum, by frozen waves, found no imaginary mode at its own wavevectors.", "The remaining notes are on the crystal's structure and ground state.", "The lowest calculated mixture of competing phases rests on the fitted energy of V, with which that metal's compounds are usually off by 0.1 eV for each of its atoms, and seldom by over 0.3. Alloys and other metal-rich compounds of V are left out in r²SCAN+U, and one of them might lower the mixture."]}, "run_times": {"this_property": ["Drawing of randomly displaced supercells: 2 s on 4 vCPUs (AMD EPYC).", "r²SCAN+U single point, 13 runs (70 atoms, spin-polarised): from 5 s (9 k-points) to 9 s (12 k-points) on one H100 GPU, summing to 73 s.", "r²SCAN+U single point, 38 runs (spin-polarised): from 49 s (42 atoms, 12 k-points) to 12 min (42 atoms, 36 k-points) on 4 vCPUs, summing to 2.0 h.", "r²SCAN+U single point, 53 runs (spin-polarised): from 18 s (42 atoms, 12 k-points) to 4.2 min (42 atoms, 18 k-points) on 16 vCPUs, summing to 61 min.", "PBEsol+U single point, 4 runs (14 atoms, spin-polarised): from 7 s (4×4×4 k-mesh) to 12 s (32 k-points, light settings) on 4 vCPUs, summing to 38 s.", "PBEsol+U single point (14 atoms, 256 k-points, spin-polarised): 10 s on 16 vCPUs (AMD EPYC).", "PBEsol+U search for the lowest filling of the orbitals, 2 runs (14 atoms, 3×3×3 k-mesh, spin-polarised, light settings): 8 to 28 s each on 4 vCPUs.", "PBEsol+U relaxation (14 atoms, 5×5×5 k-mesh, spin-polarised, 6 steps): 44 s on 4 vCPUs (Intel Xeon).", "PBEsol+U single point with band energies, 2 runs (14 atoms, 256 k-points, spin-polarised): 45 s (bands at 22 k-points) and 58 s (bands at 136 k-points) on 4 vCPUs (Intel Xeon).", "PBEsol+U single point with band energies (14 atoms, 256 k-points, bands at 15 k-points, spin-polarised): 27 s on 16 vCPUs (Intel Xeon).", "PBEsol+U DFPT permittivity and Born charges with their ground state (14 atoms, 96 k-points, 384-point k-mesh for the field's response in a reduced basis, spin-polarised): 88 s on 16 vCPUs (AMD EPYC).", "phono3py and FourPhonon, phonon Boltzmann transport with three-phonon scattering and randomly sampled four-phonon processes, after a fit of force constants to given forces (14 atoms, 700 three-phonon q-points): 6.5 min on 16 vCPUs (AMD EPYC).", "Together these used 27 vCPU-hours and 73 s of an H100."]}}